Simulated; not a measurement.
{"formula": "NaVTeO6", "space_group": "P-31c", "property": "orbital make-up of the electronic states", "method": {"name": "r²SCAN, with Löwdin's projections of the states", "program": "our DFT code", "known_error": "In our tests on 61 crystals, our DFT code and VASP agreed within 0.05 eV on a centre and 1 point on a share nine times in ten, but another choice of orbitals often changes a share by 10 to 60% of itself, and typically moves a centre by 0.1 eV, or by 0.3 for an early metal's d and 0.7 for a metal's p."}, "notes": ["Our DFT code projects the states on free atoms' orbitals, made orthogonal by Löwdin's method, and our own script averages over energy, so counts and shares are approximate.", "A shell's centre is the mean energy of the middle 80% of its filled states, over all its element's atoms, and its marks are the means around their 10% and 90% points. Its count includes its share of the bonds, so a formally empty shell has one too.", "What a shell has below the lowest energy that is counted, as in the 2s bands of N, O and F, is left out, so its count can be short.", "Energies are from the valence-band top, and states are counted down to −12 eV, or −17 for Te 5s. A shell may have gaps between its marks, so its centre is a mean and needn't be a level. Weight in a distant band can pull a mark far out, and the centre too.", "The shares of the highest filled and the lowest empty state are means over any states that are degenerate with them. Those within 0.3 eV can differ, since a flatter band nearby can outweigh that state.", "The rest of the states lies in shells that aren't named, such as most elements' outer s, or in no orbital, as between the atoms. Most metals' empty p shells aren't projected on, so their neighbours' counts and shares take in part of that weight.", "These states are calculated without spin–orbit coupling, which would split Te 5p.", "The remaining notes are on the crystal's structure and ground state.", "The gap in r²SCAN is typically 20 to 30% too narrow, by our tests."], "values": {"filled_shells": {"V 3d": {"electrons_per_atom": 2.8, "centre_eV": -3.08, "lower_mark_eV": -5.2, "upper_mark_eV": -1.2}, "Te 5s": {"electrons_per_atom": 0.7, "centre_eV": -8.66, "lower_mark_eV": -8.9, "upper_mark_eV": -7.1}, "Te 5p": {"electrons_per_atom": 1.2, "centre_eV": -4.9, "lower_mark_eV": -5.3, "upper_mark_eV": -2.8}, "O 2p": {"electrons_per_atom": 4.9, "centre_eV": -1.97, "lower_mark_eV": -4.9, "upper_mark_eV": -0.3}}, "shares_within_0.3_eV_of_the_valence_band_top_percent": {"O 2p": 98, "V 3d": 1, "the rest": 2}, "shares_within_0.3_eV_of_the_conduction_band_bottom_percent": {"V 3d": 67, "O 2p": 21, "Te 5s": 7, "the rest": 4}, "shares_of_the_highest_filled_state_percent": {"O 2p": 98, "the rest": 1}, "shares_of_the_lowest_empty_state_percent": {"V 3d": 66, "O 2p": 19, "Te 5s": 9, "the rest": 6}}, "structure": {"cell": {"a": 5.077, "c": 10.21}, "sites": [["Na", "2b", 0, 0, 0], ["V", "2c", "1/3", "2/3", 0.25], ["Te", "2d", "2/3", "1/3", 0.25], ["O", "12i", 0.0069, 0.3858, 0.1463]], "relaxed_in": "r²SCAN", "starting_structure": "a calculated one from the Alexandria database"}, "ground_state": {"method": "r²SCAN", "program": "our DFT code", "energy_above_hull_meV_per_atom": 39, "magnetic_order": "none"}, "run_times": {"this_property": ["Our DFT code, r²SCAN single point with density of states (18 atoms, 108 k-points, 1,014-point k-mesh for the density of states): 25 s on 16 vCPUs (Intel Xeon)."]}}